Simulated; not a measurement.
{"formula": "Sr2Pt3GeSi4", "space_group": "P-4m2", "property": "orbital make-up of the electronic states", "method": {"name": "r²SCAN, with Löwdin's projections of the states", "program": "our DFT code", "known_error": "In our tests on 61 crystals, our DFT code and VASP agreed within 0.05 eV on a centre and 1 point on a share nine times in ten, but another choice of orbitals often changes a share by 10 to 60% of itself, and typically moves a centre by 0.1 eV, or by 0.3 for an early metal's d and 0.7 for a metal's p."}, "notes": ["Our DFT code projects the states on free atoms' orbitals, made orthogonal by Löwdin's method, and our own script averages over energy, so counts and shares are approximate.", "A shell's centre is the mean energy of the middle 80% of its filled states, over all its element's atoms, and its marks are the means around their 10% and 90% points. Its count includes its share of the bonds, so a formally empty shell has one too.", "Energies are from the Fermi level, and states are counted down to −12 eV, or −17 for Ge 4s, Ge 4p and Si 3p. A shell may have gaps between its marks, so its centre is a mean and needn't be a level. Weight in a distant band can pull a mark far out, and the centre too.", "Densities of states are of both spins, and are converged to about 5%, except beside narrow peaks and in dips. Those at the Fermi level are averaged over about 0.1 eV, so beside a steep edge they take in its tail.", "The rest of the states lies in shells that aren't named, such as most elements' outer s, or in no orbital, as between the atoms. Most metals' empty p shells aren't projected on, so their neighbours' counts and shares take in part of that weight.", "The empty d shell of Sr is projected on for the shares, and not for the counts.", "The d shell of Sr is wide enough to take in part of the neighbours' states, so its weight at the Fermi level can be too high.", "These states are calculated without spin–orbit coupling, which would split Pt 5d."], "values": {"filled_shells": {"Pt 5d": {"electrons_per_atom": 9.0, "centre_eV": -4.11, "lower_mark_eV": -6.1, "upper_mark_eV": -2.0}, "Ge 4s": {"electrons_per_atom": 1.5, "centre_eV": -8.48, "lower_mark_eV": -11.7, "upper_mark_eV": -1.6}, "Ge 4p": {"electrons_per_atom": 2.8, "centre_eV": -4.34, "lower_mark_eV": -9.0, "upper_mark_eV": -1.0}, "Si 3p": {"electrons_per_atom": 3.0, "centre_eV": -3.73, "lower_mark_eV": -7.4, "upper_mark_eV": -0.6}}, "states_at_the_fermi_level_per_eV_per_atom": 0.38, "mean_states_per_eV_per_atom_in_ranges_from_the_fermi_level": {"−1.5 to 0 eV": 0.43, "−0.3 to 0 eV": 0.37, "0 to 0.3 eV": 0.35, "0 to 1.5 eV": 0.28}, "shares_at_the_fermi_level_percent": {"Si 3p": 40, "Sr 4d": 19, "Pt 5d": 16, "Ge 4p": 5, "Ge 4s": 3, "the rest": 17}, "states_at_the_fermi_level_per_eV_per_atom_of_its_element": {"Sr 4d": 0.37, "Pt 5d": 0.2, "Ge 4s": 0.11, "Ge 4p": 0.2, "Si 3p": 0.38}}, "structure": {"cell": {"a": 4.322, "c": 9.971}, "sites": [["Sr", "2g", 0, 0.5, 0.253], ["Pt", "1a", 0, 0, 0], ["Pt", "2g", 0, 0.5, 0.6185], ["Ge", "1b", 0.5, 0.5, 0], ["Si", "1c", 0.5, 0.5, 0.5], ["Si", "1d", 0, 0, 0.5], ["Si", "2g", 0, 0.5, 0.8637]], "relaxed_in": "r²SCAN", "starting_structure": "a calculated one from the Alexandria database"}, "ground_state": {"method": "r²SCAN", "program": "our DFT code", "energy_above_hull_meV_per_atom": 40, "magnetic_order": "none"}, "notes_on_the_results": {"notes": ["Within 1.5 eV of the Fermi level the density of states, per eV and atom and averaged over about 0.1 eV, is highest (0.48) at −0.90 eV. Within 1.5 eV of the Fermi level it is lowest (0.19) at +1.15 eV."]}, "run_times": {"this_property": ["Our DFT code, r²SCAN single point with density of states, 2 runs (10 atoms, 256 k-points, 1,575-point k-mesh for the density of states): 25 to 28 s each on 16 vCPUs (AMD EPYC).", "Of these, the runs added for the analysis of the shells (methods run: r²SCAN) used 6.7 vCPU-minutes.", "Of these, the runs added for the analysis of the Fermi level (methods run: r²SCAN) used 7.5 vCPU-minutes.", "A calculation may also rest on runs that weren't added for it."]}}